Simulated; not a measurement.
{"formula": "Mg3HgTe4", "space_group": "P-43m", "property": "refractive index and optical absorption", "method": {"name": "r²SCAN+rVV10 by independent particles, moved to HSE06's gap, without excitons, local fields, phonons or spin–orbit coupling", "program": "dft", "known_error": "In our tests on 54 crystals with direct gaps over 1.2 eV, it missed the refractive index measured below the gap by 3% on average, while Abbe numbers were about a quarter too high, and absorption near the edge was often only half the measured."}, "notes": ["The onsets share the error of HSE06's gap. In our tests on 150 semiconductors to which it gave 1 to 4 eV, HSE06 missed the measured gap by 0.3 eV on average, and was up to about 1 eV too narrow in ionic ones.", "The remaining notes are on the crystal's structure and ground state.", "The gap in r²SCAN+rVV10 is typically 20 to 30% too narrow, by our tests.", "With spin–orbit coupling a gap in r²SCAN+rVV10 is usually too narrow, so it needn't be nearer the real one than the gap without."], "caution": "Some of these results are doubtful; see the notes after them.", "structure": {"cell": {"a": 6.46}, "sites": [["Mg", "3c", 0, 0.5, 0.5], ["Hg", "1a", 0, 0, 0], ["Te", "4e", 0.2538, 0.2538, 0.2538]], "relaxed_in": "r²SCAN+rVV10", "starting_structure": "a calculated one, made by putting other elements into a structure from the Materials Project or the Crystallography Open Database and relaxing it with the learned potential PET-OMat"}, "values": {"refractive_index_at_long_wavelengths": 2.49, "electronic_permittivity": 6.22, "refractive_index_at_589_nm": 2.88, "abbe_number": null, "onset_of_direct_absorption_at_1_per_μm_eV": 2.01, "onset_above_band_gap_eV": 0.03, "onset_of_direct_absorption_at_10_per_μm_eV": 2.65, "direct_absorption_at_589_nm_per_μm": 2.2, "efficiency_of_an_ideal_solar_cell_0.5_μm_thick_by_direct_absorption_percent": 21.7}, "ground_state": {"method": "r²SCAN+rVV10", "program": "dft", "energy_above_hull_meV_per_atom": 10, "magnetic_order": "none"}, "notes_on_the_results": {"notes": ["Every transition is moved up by 0.42 eV, which makes the least direct gap 1.99 eV, as in HSE06. That is also its band gap.", "The transition across r²SCAN+rVV10's least direct gap, at Γ, is allowed: its Kane energy 2|p|²/m is 7.3 eV, as a mean over polarisations. That is summed over the 3 transitions within about 0.03 eV of the lowest.", "Up to 9 eV, the mean ε₂, smoothed, has peaks of 5.5 at 3.3 eV, 15 at 5.6 eV and 9.6 at 6.8 eV.", "Light of 589 nm lies above the direct gap, so the index there is the real part of a complex one, which we haven't tested and which can change fast with the wavelength. The index rises by 0.2248 from 656 to 486 nm, for an Abbe number of 8.4, which doesn't count, since the crystal absorbs at or near those wavelengths.", "Sunlight (AM1.5G) offers 14.9 mA/cm² above the band gap of 1.99 eV, of which a film 500 nm thick on a mirror, with no reflection at its front, absorbs 14.0. With only the radiative loss of a perfect absorber with that gap, a film's efficiency would be 21.7%.", "Spin–orbit coupling, which is left out, narrows the least direct gap by 0.29 eV, and may move the onsets by as much. The absorption at 589 nm could then be much stronger."]}, "run_times": {"this_property": ["HSE06 single point (8 atoms, 32 k-points): 17 s on 16 vCPUs (Intel Xeon).", "r²SCAN+rVV10 single point with independent-particle optics, 2 runs (8 atoms, 54 k-points): 23 s (1 k-point for the optics, 17 empty bands) and 1.7 min (47 empty bands) on 4 vCPUs (Intel Xeon).", "Together these used 13 vCPU-minutes."]}}